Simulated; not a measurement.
{"formula": "BaPtSi", "space_group": "P2_13", "property": "Bader charges", "method": {"name": "r²SCAN, with Bader's analysis of the density", "program": "our DFT code", "known_error": "In our tests on over 100 crystals, our DFT code's and VASP's mean charges of an element differed by 0.01 e in the median, and by about 0.3 e at most, in perchlorates, where our DFT code's match a calculation with all the electrons."}, "notes": ["A Bader charge is not an oxidation state: in a salt it's usually smaller, and in an alloy it also counts how the atoms share the space.", "Our own script averages the atoms' charges, and gives any maximum of the density on a bond between two like atoms of a non-metal or metalloid to those atoms.", "Electrons between the atoms, as in an electride, count as an atom's unless the density has a maximum there.", "The values leave out spin–orbit coupling."], "structure": {"cell": {"a": 6.677}, "sites": [["Ba", "4a", 0.3635, 0.3635, 0.3635], ["Pt", "4a", 0.0945, 0.0945, 0.0945], ["Si", "4a", 0.6531, 0.6531, 0.6531]], "relaxed_in": "r²SCAN", "starting_structure": "a calculated one from the Materials Project"}, "values": {"mean_charges_e": {"Ba": 1.28, "Pt": -1.81, "Si": 0.53}, "mean_basin_volumes_Å3": {"Ba": 26.4, "Pt": 30.3, "Si": 17.8}}, "ground_state": {"method": "r²SCAN", "program": "our DFT code", "energy_above_hull_meV_per_atom": 0, "magnetic_order": "none"}, "run_times": {"this_property": ["Our DFT code, r²SCAN single point with Bader charges (12 atoms, 432 k-points): 25 s on 4 vCPUs (AMD EPYC)."]}}